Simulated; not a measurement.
{"formula": "La2MgPd4Al3", "space_group": "P-4m2", "property": "surface energy and work function", "of": {"face": "(1 0 0)", "terminations": ["LaMgPd2Al, with LaPd2Al2 at 2.21 Å beneath it as cut", "LaPd2Al2, with LaMgPd2Al at 2.21 Å beneath it as cut"]}, "method": {"name": "r²SCAN on a slab", "program": "dft", "known_error": "In our r²SCAN tests, work functions were 0.2 eV too low on average and up to 0.7 (37 faces of 16 crystals), and five elements' mean surface energies within 21% of measurement; compounds' are untested."}, "notes": ["The surface stress is rough: in our test on one face of a metal, it went from 0.8 to 1.9 N/m with the mesh and the thickness.", "The cut breaks 13.1 La–Pd (3.34 to 3.36 Å), 10.9 La–Al (3.38 to 3.47 Å), 6.6 Pd–Al (2.52 to 2.63 Å), 4.4 Mg–Al (3.12 Å), 2.2 La–Mg (3.47 Å) and 2.2 Mg–Pd (2.63 Å) bonds per nm², for the two new faces together.", "The slab's two sides differ, so its energy and stress are their means, and any pair of numbers is in the order of the terminations.", "The slab is bare and stoichiometric. A learned potential (PET-OMat) chose its cut and starting positions, from which r²SCAN relaxed it, with its middle held. A reconstruction may have been missed, and no other thickness was tried."], "structure": {"cell": {"a": 4.411, "c": 10.371}, "sites": [["La", "2g", 0, 0.5, 0.258], ["Mg", "1a", 0, 0, 0], ["Pd", "1c", 0.5, 0.5, 0.5], ["Pd", "1d", 0, 0, 0.5], ["Pd", "2g", 0, 0.5, 0.8616], ["Al", "1b", 0.5, 0.5, 0], ["Al", "2g", 0, 0.5, 0.6169]], "relaxed_in": "r²SCAN", "starting_structure": "a calculated one from the Alexandria database", "slab": {"atoms": 30, "thickness_A": 13.2, "surface_cell": {"a": 4.41, "b": 10.37, "gamma": 90.0}}}, "values": {"mean_surface_energy_J_per_m2": 1.17, "work_function_eV": [3.69, 3.78], "mean_tensile_surface_stress_averaged_over_directions_N_per_m": 0.9, "outer_atoms_move_out_from_slab_middle_A": [{"La": -0.22, "Mg": 0.11, "Pd": -0.24, "Al": 0.16}, {"La": -0.14, "Pd": {"least": -0.19, "greatest": -0.03}, "Al": {"least": -0.15, "greatest": 0.12}}]}, "ground_state": {"method": "r²SCAN", "program": "dft", "energy_above_hull_meV_per_atom": 22, "magnetic_order": "none"}, "run_times": {"this_property": ["The learned potential PET-OMat, first guess at the structure, which DFT may not use (10 atoms): 7 s on 4 vCPUs (AMD EPYC).", "The learned potential PET-OMat, screening and relaxations of candidate slabs, 3 runs (at most 112 atoms): from 33 s (1 face) to 4.7 min (13 faces) on 16 vCPUs (AMD EPYC), summing to 6.0 min.", "r²SCAN relaxation in a fixed cell, 4 runs (cell with vacuum): from 19 s (10 atoms, 81 k-points, 5 steps) to 64 s (30 atoms, 36 k-points, 7 steps) on 16 vCPUs (AMD EPYC), summing to 2.7 min.", "r²SCAN single point, 7 runs: from 11 s (10 atoms, 1,183 k-points) to 56 s (40 atoms, 45 k-points, cell with vacuum) on 16 vCPUs, summing to 4.4 min.", "r²SCAN single point (10 atoms, 169 k-points, cell with vacuum): 70 s on 4 vCPUs (Intel Xeon).", "Together these used 3.6 vCPU-hours.", "These runs were for 4 cuts of its faces together."]}}